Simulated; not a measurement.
{"formula": "Mg7Sn", "space_group": "P-6m2", "property": "relaxed structure and formation energy", "method": {"name": "r²SCAN", "program": "dft", "known_error": "On alloys and other crystals with few anions or none in our tests, it missed measured formation enthalpies by 0.05 eV per atom and volumes by 1.5% on average. Its competing phases and elements may have used any of our builds. Put on one zero, their energies agreed within 0.13 meV per atom in nine of ten, but about one magnetic run in fifty ended in another state."}, "notes": ["A learned potential took the relaxation's first steps, and DFT finished it. No distortion of lower symmetry was looked for, except any that an order of spins or orbitals brings, so the crystal may be unstable against one.", "The values with spin–orbit coupling rest on a further run, with no atom moved. All the others leave it out.", "The hull is built from a list of measured and predicted phases of these elements, in the same method. Most of those were relaxed by a learned potential and then loosely by DFT, which in a few left the potential's cell as it was.", "The states at the Fermi level are averaged over about 0.1 eV.", "A label such as Mg1 counts that element's sites, in the structure's order.", "The formation energy is relative to hcp Mg and grey Sn.", "The relaxed crystal is itself among the listed phases, one from the Materials Project.", "r²SCAN puts grey tin, the reference for Sn, about 0.1 eV per atom too far below white tin, the metal (against the real difference in Mehl et al., arXiv:2010.07168). So a metal's formation energy can be about 0.1 eV too high for each Sn atom, as our fit to measured intermetallics also finds, with a wide scatter. That changes its energy above the hull only where elemental Sn is a competing phase."], "structure": {"cell": {"a": 6.337, "c": 5.186}, "sites": [["Mg", "1a", 0, 0, 0], ["Mg", "3j", 0.5015, 0.4985, 0], ["Mg", "3k", 0.8341, 0.1659, 0.5], ["Sn", "1d", "1/3", "2/3", 0.5]], "relaxed_in": "r²SCAN", "before_relaxation": {"source": "a calculated one from the Materials Project", "space_group": "P-6m2", "cell": {"a": 6.377, "c": 5.083}, "sites": [["Mg", "1a", 0, 0, 0], ["Mg", "3j", 0.503, 0.497, 0], ["Mg", "3k", 0.8337, 0.1663, 0.5], ["Sn", "1d", "1/3", "2/3", 0.5]]}}, "values": {"formation_energy_eV_per_atom": -0.044, "energy_above_hull_meV_per_atom": 54, "cohesive_energy_eV_per_atom": 1.95, "band_gap_eV": 0.0, "states_at_fermi_level_per_eV_per_atom": 0.43, "unenhanced_sommerfeld_coefficient_mJ_per_K2_per_mol_of_atoms": 1.01, "density_g_per_cm3": 2.66, "volume_Å3_per_atom": 22.54, "magnetic_order": "none", "formation_energy_with_spin_orbit_eV_per_atom": -0.043, "band_gap_with_spin_orbit_eV": 0.0, "states_at_fermi_level_with_spin_orbit_per_eV_per_atom": 0.43, "dimensions_of_bonding": 3, "is_polar": false, "nearest_neighbours_Å": {"Mg–Mg": 3.14, "Mg–Sn": 3.17}, "neighbours": {"Mg1": "12 Mg at 3.17 Å [anticuboctahedron]", "Mg2": "10 Mg (2 at 3.14, 6 at 3.17 and 2 at 3.20 Å) and 2 Sn at 3.18 Å [anticuboctahedron]", "Mg3": "10 Mg (2 at 3.15, 6 at 3.17 and 2 at 3.18 Å) and 2 Sn at 3.17 Å [anticuboctahedron]", "Sn": "12 Mg (6 at 3.17 and 6 at 3.18 Å) [anticuboctahedron]"}, "lowest_mixture_of_other_formulas": [{"formula": "Mg", "share_of_atoms": 0.625}, {"formula": "Mg2Sn", "space_group": "Fm-3m", "share_of_atoms": 0.375, "formation_energy_eV_per_atom": -0.26, "structure_is_from": "the Materials Project"}], "energy_above_that_mixture_meV_per_atom": 54}, "notes_on_the_results": {"notes": ["Another structure of this formula, one from Alexandria in space group I4/mmm, lies 12 meV per atom below the crystal. That structure has a formation energy of −0.056 eV per atom and 22.5 Å³ per atom, and is listed with 8 atoms in its primitive cell. On its own mesh of k-points, that structure's gap is zero in r²SCAN.", "No moments survive from a start with parallel spins."]}, "run_times": {"relaxation_and_ground_state": ["The learned potential PET-MAD, first guess at the structure, which DFT may not use (8 atoms): 14 s on 4 vCPUs (AMD EPYC).", "r²SCAN single point, 4 runs (8 atoms): from 7 s (252 k-points, spin-polarised, light settings) to 19 s (80 k-points, spin-polarised) on 4 vCPUs, summing to 51 s.", "r²SCAN relaxation, 2 runs (8 atoms, 5 steps): 11 s (252 k-points) and 28 s (640 k-points) on 4 vCPUs (Intel Xeon 6975P-C).", "r²SCAN single point with band energies (8 atoms, 288 k-points, bands at 136 k-points): 35 s on 4 vCPUs (Intel Xeon 6975P-C).", "r²SCAN single point with density of states (8 atoms, 150 k-points, 1,200-point k-mesh for the density of states): 14 s on 4 vCPUs (Intel Xeon 6975P-C).", "r²SCAN+SOC single point with density of states (8 atoms, 150 k-points, 1,200-point k-mesh for the density of states): 15 s on 16 vCPUs (AMD EPYC).", "Together these used 14 vCPU-minutes."]}}